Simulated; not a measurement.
{"formula": "Cu2MoO4(SeO3)", "space_group": "P2_1/c", "property": "Bader charges", "method": {"name": "r²SCAN+U+rVV10 (U = 3 eV on Cu and 2.7 eV on Mo), with Bader's analysis of the density", "program": "our DFT code", "known_error": "In our tests on over 100 crystals, our DFT code's and VASP's mean charges of an element differed by 0.01 e in the median, and by about 0.3 e at most, in perchlorates, where our DFT code's match a calculation with all the electrons."}, "notes": ["Sites are numbered by element in the order of the structure's list, and are given only where an element's atoms differ by 0.05 e or more.", "A Bader charge is not an oxidation state: in a salt it's usually smaller, and in an alloy it also counts how the atoms share the space.", "Our own script averages the atoms' charges, and gives any maximum of the density on a bond between two like atoms of a non-metal or metalloid to those atoms.", "The remaining notes are on the crystal's structure and ground state.", "In our tests on ten oxides and oxychlorides of divalent Cu, the gap in r²SCAN with a U missed measured ones by 0.4 eV on average, and was from 1.0 too narrow to 0.4 too wide.", "r²SCAN+U+rVV10 can choose the wrong magnetic order, or give one to a crystal that really has none."], "structure": {"cell": {"a": 8.065, "b": 8.985, "c": 8.376, "beta": 104.94}, "sites": [["Cu", "4e", 0.1844, 0.0076, 0.4725], ["Cu", "4e", 0.1869, 0.0069, 0.119], ["Mo", "4e", 0.3814, 0.7084, 0.3438], ["Se", "4e", 0.1827, 0.1729, 0.795], ["O", "4e", 0.0635, 0.1144, 0.6067], ["O", "4e", 0.0637, 0.1086, 0.9215], ["O", "4e", 0.113, 0.143, 0.279], ["O", "4e", 0.284, 0.6057, 0.8211], ["O", "4e", 0.3211, 0.6025, 0.1616], ["O", "4e", 0.3301, 0.6082, 0.5051], ["O", "4e", 0.3974, 0.2304, 0.1063]], "relaxed_in": "r²SCAN+U+rVV10 (U = 3 eV on Cu and 2.7 eV on Mo)", "starting_structure": "a measured one from the Crystallography Open Database"}, "values": {"mean_charges_e": {"Cu": 1.32, "Mo": 2.78, "Se": 2.1, "O": -1.07}, "charges_of_unlike_sites_e": {"O1": -1.11, "O2": -1.11, "O3": -1.1, "O4": -1.11, "O5": -1.04, "O6": -1.04, "O7": -0.99}, "mean_basin_volumes_Å3": {"Cu": 9.9, "Mo": 11.0, "Se": 13.6, "O": 14.6}}, "ground_state": {"method": "r²SCAN+U+rVV10", "program": "our DFT code", "energy_above_hull_meV_per_atom": 19, "magnetic_order": "antiferromagnetic"}, "run_times": {"this_property": ["Our DFT code, r²SCAN+U+rVV10 single point with Bader charges (44 atoms, 72 k-points, spin-polarised): 3.5 min on 16 vCPUs (AMD EPYC)."]}}